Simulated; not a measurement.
{"formula": "Y11Pt4Al9", "space_group": "Cmmm", "property": "relaxed structure and formation energy", "method": {"name": "r²SCAN", "program": "dft", "known_error": "On alloys and other crystals with few anions or none in our tests, it missed measured formation enthalpies by 0.05 eV per atom and volumes by 1.5% on average. Its competing phases and elements may have used any of our builds. Put on one zero, their energies agreed within 0.13 meV per atom in nine of ten, but about one magnetic run in fifty ended in another state."}, "notes": ["A learned potential took the relaxation's first steps, and DFT finished it. No distortion of lower symmetry was looked for, except any that an order of spins or orbitals brings, so the crystal may be unstable against one.", "The values with spin–orbit coupling rest on a further run, with no atom moved. All the others leave it out.", "The hull is built from a list of measured and predicted phases of these elements, in the same method. Most of those were relaxed by a learned potential and then loosely by DFT, which in a few left the potential's cell as it was.", "In our tests the cohesive energies of 22 transition metals missed by 0.4 eV per atom on average, and a compound carries its elements' errors in proportion.", "The states at the Fermi level are averaged over about 0.1 eV.", "A label such as Y1 counts that element's sites, in the structure's order.", "The formation energy is relative to hcp Y (ferromagnetic in r²SCAN, unlike the real metal; the moments lower that metal by about 40 meV per Y atom), fcc Pt and fcc Al.", "Our list of phases has no other structure of this formula, so none was compared."], "structure": {"cell": {"a": 14.114, "b": 21.225, "c": 3.629}, "sites": [["Y", "2a", 0, 0, 0], ["Y", "4g", 0.3069, 0, 0], ["Y", "4i", 0, 0.1643, 0], ["Y", "4i", 0, 0.3728, 0], ["Y", "8p", 0.2371, 0.1732, 0], ["Pt", "8q", 0.157, 0.3971, 0.5], ["Al", "2c", 0.5, 0, 0.5], ["Al", "8q", 0.1006, 0.2676, 0.5], ["Al", "8q", 0.1474, 0.0689, 0.5]], "relaxed_in": "r²SCAN", "before_relaxation": {"source": "a guess, made by putting other elements into a known structure and scaling its cell", "space_group": "Cmmm", "cell": {"a": 14.117, "b": 21.313, "c": 3.594}, "sites": [["Y", "2a", 0, 0, 0], ["Y", "4g", 0.3029, 0, 0], ["Y", "4i", 0, 0.1627, 0], ["Y", "4i", 0, 0.3707, 0], ["Y", "8p", 0.2362, 0.1736, 0], ["Pt", "8q", 0.1557, 0.398, 0.5], ["Al", "2c", 0.5, 0, 0.5], ["Al", "8q", 0.1012, 0.266, 0.5], ["Al", "8q", 0.1454, 0.0699, 0.5]]}}, "values": {"formation_energy_eV_per_atom": -0.793, "energy_above_hull_meV_per_atom": 37, "cohesive_energy_eV_per_atom": 4.98, "band_gap_eV": 0.0, "states_at_fermi_level_per_eV_per_atom": 0.44, "unenhanced_sommerfeld_coefficient_mJ_per_K2_per_mol_of_atoms": 1.03, "density_g_per_cm3": 6.11, "volume_Å3_per_atom": 22.65, "magnetic_order": "none", "formation_energy_with_spin_orbit_eV_per_atom": -0.786, "band_gap_with_spin_orbit_eV": 0.0, "states_at_fermi_level_with_spin_orbit_per_eV_per_atom": 0.43, "dimensions_of_bonding": 3, "is_polar": false, "nearest_neighbours_Å": {"Y–Pt": 2.78, "Al–Al": 2.84, "Pt–Al": 2.85, "Y–Al": 3.12}, "neighbours": {"Y1": "8 Al at 3.12 Å and 4 Y (2 at 3.49 and 2 at 3.63 Å) [cuboctahedron]", "Y2 and Y4": "4 Pt at 2.89 to 2.91 Å, 6 Al at 3.21 to 3.27 Å and 2 Y at 3.63 Å", "Y3": "8 Al (4 at 3.18 and 4 at 3.42 Å) and 5 Y (2 at 3.35, 1 at 3.49 and 2 at 3.63 Å)", "Y5": "2 Pt at 2.78 Å (81° apart), 6 Al (2 at 3.13, 2 at 3.18 and 2 at 3.32 Å) and 4 Y (1 at 3.28, 1 at 3.35 and 2 at 3.63 Å)", "Pt": "6 Y (2 at 2.78, 2 at 2.89 and 2 at 2.91 Å) and 3 Al (1 at 2.85, 1 at 2.86 and 1 at 3.11 Å)", "Al1": "4 Pt at 3.11 Å and 8 Y (4 at 3.25 and 4 at 3.27 Å)", "Al2 and Al3": "1 Al at 2.84 to 2.92 Å, 1 Pt at 2.85 to 2.86 Å and 8 Y at 3.12 to 3.42 Å"}, "shortest_distances_of_other_pairs_Å": {"Pt–Pt": 3.63}, "lowest_mixture_of_other_formulas": [{"formula": "YAl", "space_group": "Pbcm", "share_of_atoms": 0.5, "formation_energy_eV_per_atom": -0.479, "structure_is_by_analogy": true}, {"formula": "YPtAl", "space_group": "Pnma", "share_of_atoms": 0.375, "formation_energy_eV_per_atom": -1.241, "structure_is_from": "the Materials Project"}, {"formula": "Y2Pt", "space_group": "Pnma", "share_of_atoms": 0.125, "formation_energy_eV_per_atom": -0.998, "structure_is_from": "the Materials Project"}], "energy_above_that_mixture_meV_per_atom": 37}, "notes_on_the_results": {"notes": ["No lower state came from starting with parallel or opposed spins."]}, "run_times": {"relaxation_and_ground_state": ["The learned potential PET-MAD, first guess at the structure, which DFT may not use (24 atoms): 11 s on 4 vCPUs (Intel Xeon).", "r²SCAN single point, 2 runs (24 atoms): 21 s (64 k-points, light settings) and 56 s (20 k-points, spin-polarised) on 4 vCPUs (Intel Xeon).", "r²SCAN single point, 11 runs: from 10 s (24 atoms, 90 k-points, light settings) to 1.9 min (48 atoms, 45 k-points, spin-polarised, light settings) on 16 vCPUs (Intel Xeon), summing to 6.2 min.", "r²SCAN relaxation (24 atoms, 90 k-points, 5 steps): 29 s on 16 vCPUs (Intel Xeon).", "r²SCAN single point with band energies (24 atoms, 99 k-points, bands at 104 k-points): 53 s on 16 vCPUs (Intel Xeon).", "r²SCAN single point with density of states (24 atoms, 32 k-points, 256-point k-mesh for the density of states): 19 s on 16 vCPUs (Intel Xeon).", "r²SCAN+SOC single point with density of states (24 atoms, 32 k-points, 256-point k-mesh for the density of states): 39 s on 16 vCPUs (Intel Xeon).", "Together these used 2.4 vCPU-hours."]}}